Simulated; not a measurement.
{"formula": "Cs2CrP3O10", "space_group": "P2_1/c", "property": "refractive index and optical absorption", "method": {"name": "r²SCAN+U by independent particles, moved to HSE06's gap, without excitons, local fields, phonons or spin–orbit coupling", "program": "dft", "known_error": "We have no test on magnets, and in our tests on 54 other crystals with direct gaps over 1.2 eV, it missed the refractive index measured below the gap by 3% on average."}, "notes": ["In a magnet one shift for all transitions is crude, and those within an ion's own shell, which colour many such crystals, are missing.", "The onsets share the error of HSE06's gap. In our tests on 44 magnetic insulators of 3d metals, HSE06 missed the measured gap, mostly an edge of absorption, by 0.7 eV on average, and was usually too wide.", "Coordinates of k are in the reciprocal axes of the conventional cell.", "The remaining notes are on the crystal's structure and ground state.", "In our tests on oxides, the gap in r²SCAN with a U missed measured ones by 0.5 eV on average, and was about as often too wide as too narrow.", "r²SCAN+U can choose the wrong magnetic order, or give one to a crystal that really has none."], "structure": {"cell": {"a": 12.418, "b": 9.009, "c": 9.629, "beta": 95.68}, "sites": [["Cs", "4e", 0.0386, 0.1031, 0.2358], ["Cs", "4e", 0.3542, 0.1153, -0.0044], ["Cr", "4e", 0.3461, 0.6488, 0.8588], ["P", "4e", 0.1868, 0.717, 0.5695], ["P", "4e", 0.2404, 0.038, 0.5786], ["P", "4e", 0.4497, 0.5793, 0.1803], ["O", "4e", 0.0713, 0.6698, 0.5577], ["O", "4e", 0.1759, 0.1678, 0.6132], ["O", "4e", 0.1871, 0.6103, 0.127], ["O", "4e", 0.2365, 0.7205, 0.4305], ["O", "4e", 0.2592, 0.631, 0.6785], ["O", "4e", 0.2651, 0.0232, 0.4282], ["O", "4e", 0.3546, 0.0468, 0.6731], ["O", "4e", 0.4302, 0.678, 0.303], ["O", "4e", 0.4401, 0.6575, 0.0405], ["O", "4e", 0.447, 0.5059, 0.7819]], "relaxed_in": "r²SCAN+U (U = 1 eV on Cr)", "starting_structure": "a calculated one from the Materials Cloud three-dimensional crystals database, as copied in the data set Massive Atomic Diversity"}, "values": {"refractive_index_at_long_wavelengths": 1.59, "electronic_permittivity": 2.54, "refractive_index_at_589_nm": 1.61, "refractive_index_at_589_nm_by_polarisation": {"along b": 1.6, "at 38° from a": 1.6, "at 32° from c": 1.62}, "birefringence_at_long_wavelengths": 0.018, "birefringence_at_589_nm": 0.02, "abbe_number": 60, "onset_of_direct_absorption_at_1_per_μm_eV": 5.39, "onset_above_band_gap_eV": 0.2, "onset_of_direct_absorption_at_10_per_μm_eV": 6.31, "direct_absorption_at_589_nm_per_μm": 0, "efficiency_of_an_ideal_solar_cell_0.5_μm_thick_by_direct_absorption_percent": 0.0}, "ground_state": {"method": "r²SCAN+U", "program": "dft", "energy_above_hull_meV_per_atom": 0, "magnetic_order": "antiferromagnetic"}, "notes_on_the_results": {"notes": ["Every transition is moved up by 1.55 eV, which makes the least direct gap 5.19 eV, as in HSE06. That is also its band gap.", "The transition across r²SCAN+U's least direct gap, at a point near k = (0.46, 0.25, −0.47), is forbidden or nearly so: its Kane energy 2|p|²/m is under 0.01 eV. No transition at that point up to 3.0 eV higher has a mean Kane energy of 1 eV.", "Some polarisation reaches 1 per μm at 5.38 eV, and at 5.59 eV all of them do, a spread of 0.21 eV. The first polarisation lies at 8° from a and the last at 37° from c, 67° apart. In between, the strongest absorption falls back to 0.91 per μm, at 5.49 eV.", "Up to 12 eV, the mean ε₂, smoothed by 0.1 eV, has peaks of 0.97 at 7.0 eV, 1.0 at 7.8 eV and 1.1 at 8.4 eV."]}, "run_times": {"this_property": ["HSE06 single point with band energies (64 atoms, 6 k-points, bands at 9 k-points, spin-polarised): 2.4 min on 32 vCPUs (AMD EPYC).", "r²SCAN+U single point with independent-particle optics (64 atoms, 36 k-points, 18-point k-mesh for the optics, 449 bands, k·p interpolation between the k-points, spin-polarised): 3.5 min on 16 vCPUs (AMD EPYC).", "r²SCAN+U single point with independent-particle optics (64 atoms, 36 k-points, 1 k-point for the optics, 138 empty bands, spin-polarised): 4.6 min on 16 vCPUs (AMD EPYC).", "Together these used 3.4 vCPU-hours."]}}